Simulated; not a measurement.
{"formula": "Cu2Au2Se7", "space_group": "P-1", "property": "band gap under pressure", "method": {"name": "r²SCAN+rVV10, from cells of slightly less and more volume with the shape and atoms relaxed, at 0 K", "program": "dft", "known_error": "In our tests of r²SCAN on nine mostly stiff crystals without moments, the gap's dE/d ln V was on average 1.0 eV from the measured one and its dE/dP 7 meV per GPa, though a soft crystal's error per GPa can be many times that."}, "notes": ["The slopes leave out spin–orbit coupling, which can change them.", "The remaining notes are on the crystal's structure and ground state.", "r²SCAN+rVV10 puts Cu's and Ag's filled d levels too high, so such a compound's gap is typically 0.6 to 1.1 eV too narrow, and can close."], "caution": "Some of these results are doubtful; see the notes after them.", "values": {"gap_slope_with_pressure_meV_per_GPa": -52.2, "gap_slope_with_log_volume_eV": 0.99, "least_direct_gap_slope_with_log_volume_eV": 2.35, "hydrostatic_bulk_modulus_GPa": 18.9}, "structure": {"cell": {"a": 5.551, "b": 7.295, "c": 7.815, "alpha": 112.77, "beta": 98.75, "gamma": 100.02}, "sites": [["Cu", "2i", 0.325, 0.3072, 0.1067], ["Au", "2i", 0.1361, 0.2778, 0.6357], ["Se", "1a", 0, 0, 0], ["Se", "2i", 0.1625, -0.0016, 0.3367], ["Se", "2i", 0.2173, 0.5306, 0.9759], ["Se", "2i", 0.3756, 0.5803, 0.6047]], "relaxed_in": "r²SCAN+rVV10", "starting_structure": "a calculated one from the Alexandria database"}, "ground_state": {"method": "r²SCAN+rVV10", "program": "dft", "energy_above_hull_meV_per_atom": 143, "band_gap_eV": 0.33, "band_gap_with_spin_orbit_eV": 0.36, "magnetic_order": "none"}, "notes_on_the_results": {"notes": ["With 1% less and more volume (steps of 0.01 in ln V), and the shape and atoms relaxed, the pressure changes by +0.20 and −0.18 GPa, which is a bulk modulus of 18.9 GPa. Each 1% of volume changes a by 0.56%, b by 0.54% and c by 0.04%, and the angles too.", "The r²SCAN+rVV10 gap changes by −11 meV when squeezed and by +9 meV when stretched, so dE/d ln V is 0.99 eV and dE/dP is −52.2 meV per GPa.", "The least direct gap changes by −24 meV when squeezed and by +23 meV when stretched, so its dE/d ln V is 2.35 eV and its dE/dP is −124.0 meV per GPa.", "A slope of under 1 eV in the volume is within the method's error, so even its sign is unsure."]}, "run_times": {"this_property": ["r²SCAN+rVV10 relaxation in a fixed cell, 11 runs (11 atoms, 175 k-points): from 15 s (1 step) to 50 s (6 steps) on 16 vCPUs, summing to 6.5 min.", "r²SCAN+rVV10 single point with band energies, 3 runs (11 atoms, 96 k-points, bands at 68 k-points): 13 to 15 s each on 16 vCPUs (AMD EPYC), summing to 43 s.", "Together these used 1.9 vCPU-hours."]}}